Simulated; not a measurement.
{"what": "The passage of one In atom through monolayer 1H-MoSe₂ with no defect.", "series": ["Metals through monolayer 1H-MoSe₂ with no defect (the metal changes)", "In through openings in monolayer 1H-MoSe₂ (the opening changes)", "In through sheets with no defect (the sheet changes)"], "method": "Plane-wave PAW DFT in our DFT code, with a smooth cutoff about 450 eV, Gaussian smearing of 0.01 eV, a dipole correction and a search for lower electronic states at each minimum and top. Structures, and every value that names no other method, are from r²SCAN+rVV10 on Γ alone, at its own lattice constant. The values of HSE06+rVV10, rev-vdW-DF2, RPBE are single points at those structures, and not their own minima or saddles. HSE06's rVV10 has our DFT code's own fitted damping. RPBE has no dispersion. Each value under energies includes the change that r²SCAN+rVV10 gave on a Γ-centred 3×3 k-mesh. The periodic cell is neutral, with one guest, and the sheet free-standing, with no substrate, metal film or field. Energies are static, with no zero-point or thermal terms, and with collinear spin and no spin–orbit coupling.", "search": "The learned potential PET-MAD-S 1.6 proposed the structures: it dropped the atom on up to ten spots of each face (or of one, where they're alike) and put it at 16 random places in the sheet, all within 2.5 Å of the cell's middle, and relaxed 5 ways through, of which 2 had their minima relaxed in DFT. The minima and tops given here were then relaxed in r²SCAN+rVV10, with every atom free and the cell fixed, the tops by a climbing elastic band. The atom was also dropped on any of the usual sites that those lacked in r²SCAN+rVV10 itself. The path is the lowest over all those hops, which may be joined through copies by symmetry. Hops that looked far lower than the highest weren't climbed. No path was tried on which the atom stays behind in place of one of the sheet's, so a lower route may exist. The landings and the path were chosen on the coarser k-mesh. In choosing the deepest minimum, one more within 0.15 eV of the lowest was also compared on the finer one.", "lab_check": "The barriers are unchecked, as we found no measured one for a metal's passage through a known opening. Against related measurements, mostly on supported sheets or bulk crystals, r²SCAN+rVV10 missed two of our marks. Taking a top under the free atom's energy plus 0.3 eV as passable, it gave 4 of 5 reported outcomes (3 of them inferred with DFT's help), but not the only one that was blocked, Au at bilayer silica. For K on graphene it gave a binding 46% (0.46 eV) stronger, and a height just over 7% lower, than those on graphite, against marks of 25% and 7%. It met our marks on 6 bond lengths in graphene's holes (1.2% off on average; 4 are EXAFS fits of N-doped carbon powders) and on adatoms' sites and magnetism (5 of 6 right, but not Co's site).", "known_errors": "The search can miss a lower path or minimum. A second one, with other random starts and twice the effort, moved 5 of 58 random cases' barriers by over 0.1 eV: one down by 0.4 eV (53%), and four up by 8 to 14%. Another learned potential led DFT to a barrier over 0.1 eV lower in 2 of 27 (by 4 to 5%), and to such a deeper minimum in 1 of 28 (by 7% of its binding). Cells about twice as large moved 10 barriers by 0.05 eV on average (1.5% of their mean, but 45% of the smallest), and their binding energies by up to 7%, though the cases that depend most on the k-mesh weren't among them. In 4 cases VASP, on the same structures, differed by up to 0.02 eV in the barrier (at most 8%) and up to 0.13 eV in the binding energy (29% of that one).", "definitions": "A minimum counts if the guest has pulled none of the sheet's atoms from its place, or else only where no other was found. A landing is the lowest such one that an atom dropped from that side relaxed into, which can lie within the sheet, or at which the proposed paths stopped at over 2.2 Å from the middle on that side, if the way from there has the same top. A barrier is the path's top over that landing, so it leaves out the energy to get away again afterwards. The binding energy is the free atom's and the empty sheet's, less that of the deepest minimum that counts, which needn't lie on the path. A height is over the sheet's middle plane, as that lies about the atom. The solid metal is tetragonal In.", "empty_sheet": {"cell": "Mo27Se54", "unstrained_lattice_constant_A": 3.304, "faces_are_alike": true, "widest_straight_channel_radius_to_the_nuclei_A": 1.91, "cell_moment_muB": {"r²SCAN+rVV10": 0.0, "HSE06+rVV10": 0.0, "rev-vdW-DF2": 0.0, "RPBE": 0.0}, "highest_filled_and_lowest_empty_level_from_the_upper_vacuum_eV": {"r²SCAN+rVV10": [-5.58, -4.01], "HSE06+rVV10": [-5.81, -3.87]}}, "free_atom_moment_muB": {"r²SCAN+rVV10": 1.0, "HSE06+rVV10": 1.0, "rev-vdW-DF2": 1.0, "RPBE": 1.0}, "energies": {"barrier_from_above_eV": {"r²SCAN+rVV10": 4.84, "HSE06+rVV10": 4.47, "rev-vdW-DF2": 4.99, "RPBE": 5.24}, "binding_energy_eV": {"r²SCAN+rVV10": 1.21, "HSE06+rVV10": 1.32, "rev-vdW-DF2": 1.07, "RPBE": 0.48}, "top_over_the_free_atom_eV": {"r²SCAN+rVV10": 3.64, "HSE06+rVV10": 3.15, "rev-vdW-DF2": 3.92, "RPBE": 4.76}, "deepest_minimum_over_the_solid_metal_eV": {"r²SCAN+rVV10": 1.44}, "top_over_the_solid_metal_eV": {"r²SCAN+rVV10": 6.28}}, "agreement": {"barrier_from_above": "The 4 functionals span 0.77 eV (16% of r²SCAN+rVV10's value), and agree on the sign.", "binding_energy": "The 4 functionals span 0.84 eV (69% of r²SCAN+rVV10's value), and agree on the sign.", "top_over_the_free_atom": "The 4 functionals span 1.61 eV (44% of r²SCAN+rVV10's value), and agree on the sign."}, "rates": {"about": "log₁₀ of the passages a second of an atom at the upper landing, by Arrhenius's law with an assumed, and not calculated, attempt frequency of 10¹³ per second. It leaves out getting away on the far side, and the atom's leaving by easier ways.", "at_100_C": {"r²SCAN+rVV10": -52.4, "HSE06+rVV10": -47.4, "rev-vdW-DF2": -54.4, "RPBE": -57.8, "spread_in_decades": 10.4}, "at_400_C": {"r²SCAN+rVV10": -23.2, "HSE06+rVV10": -20.5, "rev-vdW-DF2": -24.4, "RPBE": -26.2, "spread_in_decades": 5.8}}, "landing_from_above": {"height_A": 3.87, "nearest_neighbours_A": {"Se": [2.96, 2.96, 2.96]}, "guest_hirshfeld_moment_muB": 0.02, "guest_bader_charge_e": 0.66, "largest_move_of_a_sheet_atom_A": 0.04, "cell_moment_muB": {"r²SCAN+rVV10": 1.0, "HSE06+rVV10": 1.0, "rev-vdW-DF2": 1.0, "RPBE": 1.0}, "about_the_moments": "On the finer k-mesh r²SCAN+rVV10 gives the cell 0.79 μB, so these moments, and the splitting of any levels, come partly from the coarser one.", "highest_filled_and_lowest_empty_level_from_the_upper_vacuum_eV": {"r²SCAN+rVV10": [-3.78, -3.66], "HSE06+rVV10": [-3.96, -3.54]}}, "top_of_the_path": {"height_A": 1.15, "nearest_neighbours_A": {"Se": [2.39, 2.51, 2.75], "Mo": [2.62, 2.83]}, "guest_hirshfeld_moment_muB": 0.06, "guest_bader_charge_e": 0.81, "sheet_bonds_opened": ["Mo–Se from 2.53 to 4.76 Å", "Mo–Se from 2.53 to 3.28 Å"], "sheet_bonds_made": ["Mo–Se from 4.16 to 2.72 Å", "Mo–Se from 4.16 to 2.80 Å"], "largest_move_of_a_sheet_atom_A": 1.42, "cell_moment_muB": {"r²SCAN+rVV10": 1.0, "HSE06+rVV10": 1.0, "rev-vdW-DF2": 1.0, "RPBE": 1.0}, "highest_filled_and_lowest_empty_level_from_the_upper_vacuum_eV": {"r²SCAN+rVV10": [-4.76, -4.33], "HSE06+rVV10": [-5.06, -4.18]}, "energy_of_bending_the_sheet_alone_eV": 6.3}, "path": {"about": "From above to below, in r²SCAN+rVV10, without the finer mesh. Energies count from the landing from above, and the images' include the smearing's entropy.", "steps": [{"minimum_eV": 0.0, "height_A": 3.87, "nearest_neighbours_A": {"Se": [2.96, 2.96, 2.96]}}, {"hop": "climbed", "top_eV": 4.9, "images_height_A": [3.87, 3.47, 2.81, 2.07, 1.68, 1.15, 0.69, 0.34, -0.01], "images_eV": [0.0, 0.77, 2.86, 3.91, 4.57, 4.9, 4.59, 4.33, 4.24], "images_cell_moment_muB": [1.0, 1.0, 1.0, 1.0, 1.0, 1.0, 1.0, 1.0, 1.0]}, {"minimum_eV": 4.24, "height_A": -0.01, "nearest_neighbours_A": {"Mo": [2.51, 2.71, 3.04, 3.15], "Se": [2.51, 2.51]}}, {"hop": "a copy of another by symmetry", "top_eV": 4.9, "images_height_A": [0.01, -0.34, -0.69, -1.15, -1.68, -2.07, -2.81, -3.47, -3.87], "images_eV": [4.24, 4.33, 4.59, 4.9, 4.57, 3.91, 2.86, 0.77, 0.0], "images_cell_moment_muB": [1.0, 1.0, 1.0, 1.0, 1.0, 1.0, 1.0, 1.0, 1.0]}, {"minimum_eV": 0.0, "height_A": -3.87, "nearest_neighbours_A": {"Se": [2.96, 2.96, 2.96]}}], "higher_paths_tops_eV": [5.28]}, "structures": {"about": "Cartesian positions in Å, from r²SCAN+rVV10, of the guest and of 24 of the sheet's atoms about its way.", "cell": [[14.866, 8.583, 0.0], [-14.866, 8.583, 0.0], [0.0, 0.0, 17.0]], "empty": ["Mo 3.30 1.91 0.00", "Mo 0.00 1.91 0.00", "Se 1.65 0.95 1.66", "Se 1.65 0.95 -1.66", "Se 0.00 3.81 1.66", "Se 0.00 3.81 -1.66", "Mo -3.30 -3.81 0.00", "Se -1.65 -4.77 1.66", "Se -1.65 -4.77 -1.66", "Mo 0.00 -3.81 0.00", "Mo -1.65 -0.95 0.00", "Se 0.00 -1.91 1.66", "Se 0.00 -1.91 -1.66", "Mo 1.65 -0.95 0.00", "Se 3.30 -1.91 1.66", "Se 3.30 -1.91 -1.66", "Mo -4.96 -0.95 0.00", "Se -3.30 -1.91 1.66", "Se -3.30 -1.91 -1.66", "Se -4.96 0.95 1.66", "Se -4.96 0.95 -1.66", "Mo -3.30 1.91 0.00", "Se -1.65 0.95 1.66", "Se -1.65 0.95 -1.66"], "landing_from_above": ["In -1.65 -0.96 3.89", "Mo 3.31 1.91 0.00", "Mo 0.03 1.92 0.01", "Se 1.68 0.97 1.67", "Se 1.66 0.96 -1.66", "Se 0.01 3.83 1.66", "Se 0.00 3.81 -1.66", "Mo -3.30 -3.85 0.01", "Se -1.65 -4.80 1.67", "Se -1.65 -4.78 -1.66", "Mo -0.01 -3.85 0.01", "Mo -1.65 -0.95 0.03", "Se 0.04 -1.93 1.66", "Se 0.00 -1.91 -1.62", "Mo 1.68 -0.93 0.01", "Se 3.32 -1.91 1.66", "Se 3.30 -1.90 -1.66", "Mo -4.98 -0.93 0.01", "Se -3.34 -1.93 1.66", "Se -3.30 -1.91 -1.62", "Se -4.98 0.97 1.67", "Se -4.96 0.96 -1.66", "Mo -3.34 1.92 0.01", "Se -1.65 1.00 1.66", "Se -1.65 0.95 -1.62"], "top_of_the_path": ["In -0.75 -0.71 1.41", "Mo 3.32 1.90 0.09", "Mo 0.08 2.07 0.15", "Se 1.75 1.04 1.85", "Se 1.63 0.86 -1.43", "Se 0.02 4.02 1.71", "Se 0.05 3.84 -1.63", "Mo -3.37 -3.94 0.00", "Se -1.72 -4.85 1.72", "Se -1.56 -4.72 -1.56", "Mo 0.11 -3.97 0.25", "Mo -2.89 -0.26 -0.05", "Se 0.58 -2.45 2.37", "Se -0.18 -1.85 -1.02", "Mo 1.83 -1.02 0.32", "Se 3.57 -2.00 1.80", "Se 3.25 -1.92 -1.54", "Mo -5.24 -1.22 -0.09", "Se -3.49 -2.03 1.66", "Se -3.43 -2.03 -1.73", "Se -4.86 0.85 1.46", "Se -4.85 0.88 -1.69", "Mo -3.27 2.27 -0.08", "Se -1.79 1.53 1.91", "Se -1.55 1.16 -1.62"]}, "run_times": ["relaxation with r²SCAN+rVV10 in our DFT code (3 atoms): 7 s on 8 vCPUs (AMD EPYC).", "starting structures, relaxed by the learned potential PET-MAD-S 1.6 (81 atoms): 41 s on 4 vCPUs (AMD EPYC).", "r²SCAN+rVV10 relaxations in our DFT code, with searches for lower electronic states, 8 runs (81 to 82 atoms): 140 to 849 s each on 16 vCPUs (AMD EPYC, Intel Xeon).", "a search for resting places and paths, by the learned potential PET-MAD-S 1.6 (82 atoms): 873 s on 8 vCPUs (AMD EPYC).", "r²SCAN+rVV10 climbing elastic band in our DFT code, with a search for lower electronic states at its top, 3 runs (82 atoms): 1,749 to 3,609 s each on 16 vCPUs (AMD EPYC).", "single points in our DFT code, with searches for lower electronic states, by r²SCAN+rVV10, rev-vdW-DF2, RPBE, 5 runs (1 to 82 atoms): 237 to 2,019 s each on 16 vCPUs (AMD EPYC, Intel Xeon 6975P-C).", "HSE06+rVV10 single point in our DFT code, started from r²SCAN+rVV10's, with searches for lower electronic states, 2 runs (82 atoms): 61 to 92 s each on one H200.", "single points in our DFT code, with searches for lower electronic states, by r²SCAN+rVV10 (81 atoms): 488 s on 16 vCPUs (AMD EPYC).", "HSE06+rVV10 single point in our DFT code, started from r²SCAN+rVV10's, with searches for lower electronic states, 2 runs (1 to 81 atoms): 30 to 45 s each on one H100.", "r²SCAN+rVV10 relaxation of the solid metal in our DFT code (1 atoms): 17 s on 8 vCPUs (AMD EPYC)."]}